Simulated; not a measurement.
{"formula": "FrH2Cl", "space_group": "Pmmn", "property": "refractive index and optical absorption", "method": {"name": "r²SCAN+rVV10 by independent particles, moved to HSE06's gap, without excitons, local fields, phonons or spin–orbit coupling", "program": "dft", "known_error": "In our tests on 54 crystals with direct gaps over 1.2 eV, it missed the refractive index measured below the gap by 3% on average, while Abbe numbers were about a quarter too high, and absorption near the edge was often only half the measured."}, "notes": ["The onsets rest on HSE06's gap, which is too narrow in such halides, and leave out excitons, which lower a real edge and so take back part of that error. In our tests on five, that gap lay from 1.5 eV under the measured edge of absorption to 0.3 above it.", "Coordinates of k are in the reciprocal axes of the conventional cell.", "The remaining notes are on the crystal's structure and ground state.", "Nearly all the compounds of Fr from which the hull is built are copies of like elements' compounds, so a missing competing phase is likelier than usual.", "The gap in r²SCAN+rVV10 is typically 20 to 30% too narrow, by our tests."], "caution": "Some of these results are doubtful; see the notes after them.", "values": {"refractive_index_at_long_wavelengths": 1.61, "electronic_permittivity": 2.6, "refractive_index_at_589_nm": 1.63, "refractive_index_at_589_nm_by_polarisation": {"along a": 1.65, "along b": 1.62, "along c": 1.63}, "birefringence_at_long_wavelengths": 0.035, "birefringence_at_589_nm": 0.037, "abbe_number": 47, "onset_of_direct_absorption_at_1_per_μm_eV": 6.46, "onset_above_band_gap_eV": 0.24, "onset_of_direct_absorption_at_10_per_μm_eV": 6.77, "direct_absorption_at_589_nm_per_μm": 0, "efficiency_of_an_ideal_solar_cell_0.5_μm_thick_by_direct_absorption_percent": 0.0}, "structure": {"origin_choice": 2, "cell": {"a": 4.999, "b": 5.098, "c": 7.715}, "sites": [["Fr", "2a", 0.25, 0.25, 0.2222], ["H", "4f", 0.6754, 0.25, 0.5263], ["Cl", "2a", 0.25, 0.25, 0.7714]], "relaxed_in": "r²SCAN+rVV10", "starting_structure": "a guess, made by putting other elements into another crystal's structure, with its cell estimated from like compounds, by learned potentials and a fit to DFT's volumes"}, "ground_state": {"method": "r²SCAN+rVV10", "program": "dft", "energy_above_hull_meV_per_atom": 40, "magnetic_order": "none"}, "notes_on_the_results": {"notes": ["Every transition is moved up by 0.78 eV, which makes the least direct gap 6.38 eV, as in HSE06. The band gap in HSE06 is 6.21 eV, and without phonons nothing is absorbed between the two.", "The transition across r²SCAN+rVV10's least direct gap, at the zone-boundary point k = (0, 0, 0.5), is forbidden or nearly so: its Kane energy 2|p|²/m is under 0.01 eV. The first transition at that point whose mean Kane energy is 1 eV or more lies 0.09 eV higher.", "The polarisations' onsets lie close together: their spread, from where one reaches 1 per μm to where all do, is 0.07 eV.", "Up to 13 eV, the mean ε₂, smoothed by 0.1 eV, has peaks of 2.5 at 7.2 eV, 2.5 at 10.0 eV and 3.4 at 12.6 eV.", "Spin–orbit coupling, which is left out, narrows the least direct gap by 0.16 eV, and may move the onsets by as much."]}, "run_times": {"this_property": ["HSE06 single point with band energies (8 atoms, 24 k-points, bands at 8 k-points): 13 s on 16 vCPUs (Intel Xeon).", "r²SCAN+rVV10 single point with independent-particle optics, 2 runs (8 atoms, 90 k-points): 15 s (1 k-point for the optics, 24 empty bands) and 92 s (40 empty bands, k·p interpolation between the k-points) on 4 vCPUs (Intel Xeon).", "Together these used 11 vCPU-minutes."]}}